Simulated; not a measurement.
{"formula": "ScMn6P4", "space_group": "P-6m2", "property": "altermagnetism and spin splitting", "method": {"name": "r²SCAN", "program": "dft", "known_error": "Its classing of a given order agreed with a second analysis for all 137 antiferromagnets in our tests, so it is as sure as the calculated order and structure."}, "notes": ["The remaining notes are on the crystal's structure and ground state.", "r²SCAN can give a metal moments that are too large, or that the real one lacks, and can choose the wrong order."], "caution": "The crystal's structure or ground state is in some doubt; see the notes after the results.", "structure": {"cell": {"a": 6.955, "c": 3.415}, "sites": [["Sc", "1a", 0, 0, 0], ["Mn", "3j", 0.5341, 0.4659, 0], ["Mn", "3k", 0.203, 0.797, 0.5], ["P", "1c", "1/3", "2/3", 0], ["P", "3k", 0.8215, 0.1785, 0.5]], "relaxed_in": "r²SCAN", "starting_structure": "a calculated one, made by putting other elements into a structure from the Materials Project or the Crystallography Open Database and relaxing it with the learned potential PET-OMat"}, "values": {"is_altermagnet": false, "largest_spin_moment_within_a_sphere_μB": 2.87}, "ground_state": {"method": "r²SCAN", "program": "dft", "energy_above_hull_meV_per_atom": 24, "magnetic_order": "antiferromagnetic"}, "notes_on_the_results": {"notes": ["In the calculated order, spins are parallel out to 2.73 Å, and opposed in 2/3 of the Mn1–Mn1 pairs at 2.77 Å and in none at 3.41 Å. An element's sites are numbered as they come in the structure. The real crystal's pattern can be another.", "It isn't an altermagnet, since a translation takes one spin's atoms to the other's, which makes the two spins' bands the same at every k-point. None of the orders that were searched is one.", "The remaining notes are on the crystal's structure and ground state.", "A non-collinear magnetic order, of which none was calculated, is likely to be lower.", "In its magnetic order, a distortion strains the crystal by up to 0.3% and shifts atoms by up to 0.03 Å, which is averaged out in the structure that is given."]}}